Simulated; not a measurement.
{"material": "amorphous SiO₂/largely crystalline HfO₂ with an oxide layer of Ce", "family": "dipole layers between amorphous silica and largely crystalline hafnia", "design": {"dopant": "Ce", "codopant": null, "share": 50}, "added_cations_1e14_per_cm2": {"Ce": 7.26}, "method": "Learned potentials made this structure. NEP89 quenched the two films, and PET-MAD relaxed them, and then, with every mass set to 25 u, melted the middle of the stack at 5000 K, held it at 3200 K for 4.5 ps, cooled it to 1400 K in 9 ps and then to 100 K, and relaxed it. r²SCAN at 500 eV (PAW, Γ point, dipole correction) then relaxed it for up to 12 steps, towards 0.12 eV/Å. Atoms tagged 0 stayed where the potentials put them, and those tagged 2 moved as one body. The undoped stacks' and crystalline oxides' values were calculated beforehand in the DFT code, with the same PAW files. A threshold shift is the vacuum step of a blank, which is the same stack with a layer of HfO₂, less this stack's.", "check_against_measurements": "This method missed its check: for six elements, differences between mean shifts were 0.32 V off, where 0.25 was allowed and predicting no change gives 0.44. That supports a large change's direction, and not its size. The other quantities are unchecked. No measured shift was compared for Ce.", "limits": "There is no silicon channel, gate metal or fixed charge, and the layer was put at the interface by hand. The potentials have no explicit long-range electrostatics. PET-MAD's energies favour large dipoles more than r²SCAN's do, so it probably exaggerates differences between layers. The slab's free faces can set its gap. The melt's height is fixed by an assumed volume for each oxide, which the added thickness mostly repeats.", "note": "This is one small glass. Its step scatters from glass to glass by 0.6 to 1.2 V, depending on the layer, so only the mean of many is a prediction. A state's shares are as the DFT code divides it among the atoms, and another division would give other shares.", "zero_of_the_shifts": "The blank only adds HfO₂ to HfO₂, which should shift nothing, yet its vacuum step lies 0.26 ± 0.05 V from that of the stack with no layer, for an unknown cause. So the zero of these shifts is unsure by about that much, and those from the blank were mostly more negative than the measured ones.", "threshold_shift_of_all_cells_V": {"mean": -0.481, "standard_error": 0.057, "cells": 124, "mean_from_the_stack_with_no_layer": -0.22}, "r2SCAN": {"vacuum_step_hafnia_less_silica_eV": -0.908, "slab_gap_eV": 0.773, "highest_filled_state_shares": {"O": 0.94, "Si": 0.0, "Hf": 0.04, "Ce": 0.02}, "lowest_empty_state_shares": {"O": 0.04, "Si": 0.0, "Hf": 0.0, "Ce": 0.96}, "threshold_shift_V": -0.51, "largest_force_left_eV_per_angstrom": 0.093, "dopants": {"Ce": {"effective_coordination_number": 5.46, "oxygen_bond_angstrom": 2.273, "share_of_its_oxygens_on_Si": 0.53, "share_of_its_oxygens_on_Hf": 0.53}}, "Si_O_Si_bridges": 37, "oxygens_on_one_Si": 22, "O_O_bonds": 0}, "structure_from_the_learned_potentials": {"cell_angstrom": [10.5, 10.5, 30.0], "elements": "O O O O O O Si O O O O O Si Si O O Si O O Si O O Si Si O O O Si O Si Si O O O O O Si O O O Si O O Si Si Si O Si Si Si Si Si O O Si Si O O O O O Si O O Si O O O O O O O Hf O Hf Hf O Hf Hf Hf O Hf O O O O O O O Hf Hf O Hf Hf O O O O Hf O O O Hf O O O O Hf O O O O O Hf O O O Hf Hf Hf O Hf O O O Hf Hf O O O O O O O O O O Hf Hf O O O Hf O O O Ce O O Ce O Ce O Ce O O O O O Ce O O O Ce O O Ce Ce", "tags": "110111010000111101000011111101010110011010100010111110011111100110000001211121212222122121212111212211212112111221112111122221221122122221211122111111111111111111111111", "positions_angstrom": [[3.189, 2.964, 12.304], [4.694, 3.549, 16.083], [5.738, 10.232, 6.524], [8.851, 1.272, 18.21], [2.099, 5.281, 12.817], [5.04, 1.959, 10.137], [6.43, 6.566, 7.752], [2.47, 8.214, 12.016], [1.25, 0.537, 7.637], [0.655, 1.933, 5.516], [3.642, 8.702, 6.962], [6.142, 5.999, 9.274], [7.119, 6.305, 15.282], [4.918, 6.512, 10.276], [10.055, 1.38, 9.323], [6.803, 0.264, 11.368], [0.728, 7.141, 8.153], [2.296, 1.906, 9.636], [9.621, 7.134, 5.606], [8.644, 1.46, 8.491], [10.139, 5.967, 7.91], [3.02, 0.403, 5.844], [8.456, 2.579, 17.31], [0.04, 9.953, 15.12], [6.072, 7.278, 14.44], [9.727, 2.782, 16.197], [10.452, 7.236, 11.901], [1.051, 4.876, 14.05], [0.461, 9.756, 5.411], [5.093, 10.322, 14.763], [0.999, 1.764, 8.674], [3.971, 5.274, 10.86], [2.16, 6.698, 7.501], [1.102, 7.348, 9.691], [7.12, 2.329, 16.399], [4.944, 6.432, 7.038], [1.363, 0.512, 6.02], [7.632, 2.203, 9.565], [7.492, 5.018, 14.339], [7.773, 0.113, 8.265], [3.732, 1.108, 9.785], [8.379, 9.39, 6.095], [0.234, 1.023, 14.592], [7.14, 9.61, 7.152], [4.124, 10.233, 6.901], [3.674, 7.267, 7.673], [6.566, 2.876, 11.966], [10.28, 2.947, 6.501], [1.052, 8.058, 11.103], [9.907, 7.462, 13.413], [2.375, 9.917, 11.852], [9.789, 2.381, 14.596], [8.414, 6.873, 16.067], [0.056, 8.493, 7.558], [9.87, 8.713, 6.105], [6.561, 1.788, 10.754], [2.269, 0.262, 13.184], [0.954, 9.693, 11.014], [6.232, 5.753, 16.532], [10.066, 7.924, 18.116], [0.181, 3.503, 13.742], [9.252, 5.818, 6.554], [8.962, 2.128, 7.039], [5.406, 7.391, 11.56], [3.507, 4.524, 12.234], [9.746, 4.379, 5.91], [3.961, 7.389, 9.268], [6.796, 8.162, 7.815], [7.65, 5.815, 6.96], [4.055, 0.388, 8.395], [0.745, 3.134, 7.817], [3.547, 10.452, 10.904], [5.138, 6.741, 23.059], [0.966, 0.765, 18.139], [4.303, 5.407, 16.86], [2.522, 10.298, 17.351], [5.137, 2.857, 24.532], [6.805, 0.637, 20.083], [3.388, 4.153, 24.162], [10.485, 4.323, 20.745], [1.638, 2.857, 24.534], [6.889, 9.404, 24.159], [10.388, 0.374, 22.773], [6.888, 2.903, 22.577], [6.641, 0.011, 18.149], [5.14, 8.109, 24.53], [5.138, 0.049, 24.584], [4.913, 6.914, 21.001], [3.386, 2.902, 22.577], [3.421, 2.504, 20.397], [3.388, 9.403, 24.159], [8.55, 1.381, 20.933], [6.886, 4.153, 24.162], [10.39, 7.933, 20.244], [4.51, 9.306, 13.6], [8.609, 4.247, 21.18], [3.388, 0.375, 22.77], [7.486, 7.882, 18.425], [8.636, 6.739, 23.06], [10.391, 8.153, 22.573], [4.589, 6.237, 18.591], [6.387, 2.442, 19.125], [10.388, 9.401, 24.161], [2.106, 4.203, 20.566], [3.389, 5.626, 22.773], [3.342, 6.753, 15.67], [2.57, 1.689, 16.299], [1.637, 6.739, 23.057], [8.609, 7.309, 21.025], [4.783, 4.194, 20.651], [10.179, 5.905, 19.582], [8.638, 8.108, 24.531], [8.637, 0.05, 24.589], [6.838, 3.955, 20.4], [1.838, 6.994, 20.843], [9.222, 9.909, 16.01], [10.389, 2.901, 22.58], [10.44, 0.868, 19.849], [8.415, 9.59, 17.789], [6.732, 7.585, 20.286], [1.697, 1.529, 20.954], [5.139, 1.49, 23.059], [3.389, 8.152, 22.575], [1.638, 5.299, 24.585], [5.137, 5.299, 24.586], [8.611, 6.054, 17.983], [1.638, 1.489, 23.061], [8.639, 2.858, 24.534], [4.394, 10.165, 16.223], [5.104, 1.426, 21.017], [8.634, 5.299, 24.588], [6.886, 5.625, 22.772], [3.458, 3.046, 18.46], [6.891, 8.154, 22.574], [1.637, 8.107, 24.529], [6.89, 0.377, 22.772], [1.639, 0.048, 24.587], [3.457, 5.688, 20.109], [10.387, 4.153, 24.164], [0.098, 2.946, 19.323], [5.747, 9.378, 20.356], [9.123, 9.686, 19.71], [8.64, 1.49, 23.063], [10.386, 5.625, 22.774], [2.378, 5.394, 17.981], [4.837, 1.412, 14.412], [1.348, 3.43, 17.559], [4.602, 4.942, 13.381], [2.545, 8.5, 18.304], [1.229, 7.028, 16.96], [1.124, 9.588, 20.4], [6.791, 9.012, 12.663], [1.335, 9.379, 15.933], [2.659, 2.085, 14.239], [3.608, 0.445, 19.026], [8.383, 2.166, 13.934], [8.346, 3.998, 18.075], [10.45, 8.916, 13.877], [6.676, 10.07, 14.52], [5.152, 1.847, 17.286], [10.466, 5.392, 17.036], [7.065, 5.685, 19.506], [0.178, 6.256, 14.282], [4.07, 7.141, 13.665], [8.328, 7.592, 13.25], [1.932, 4.312, 15.298], [6.493, 3.218, 14.039], [3.304, 9.225, 20.396]]}, "structure_after_r2SCAN": {"cell_angstrom": [10.5, 10.5, 30.0], "elements": "O O O O O O Si O O O O O Si Si O O Si O O Si O O Si Si O O O Si O Si Si O O O O O Si O O O Si O O Si Si Si O Si Si Si Si Si O O Si Si O O O O O Si O O Si O O O O O O O Hf O Hf Hf O Hf Hf Hf O Hf O O O O O O O Hf Hf O Hf Hf O O O O Hf O O O Hf O O O O Hf O O O O O Hf O O O Hf Hf Hf O Hf O O O Hf Hf O O O O O O O O O O Hf Hf O O O Hf O O O Ce O O Ce O Ce O Ce O O O O O Ce O O O Ce O O Ce Ce", "tags": "110111010000111101000011111101010110011010100010111110011111100110000001211121212222122121212111212211212112111221112111122221221122122221211122111111111111111111111111", "positions_angstrom": [[3.119, 3.134, 12.221], [4.691, 3.911, 15.998], [5.738, 10.232, 6.524], [8.777, 1.676, 18.02], [2.107, 5.502, 12.77], [5.032, 2.102, 10.006], [6.43, 6.566, 7.752], [2.485, 8.352, 11.982], [1.25, 0.537, 7.637], [0.655, 1.933, 5.516], [3.642, 8.702, 6.962], [6.142, 5.999, 9.274], [7.08, 6.58, 15.196], [4.948, 6.569, 10.265], [10.052, 1.374, 9.321], [6.77, 0.47, 11.32], [0.728, 7.141, 8.153], [2.296, 1.926, 9.624], [9.621, 7.134, 5.606], [8.644, 1.46, 8.491], [10.139, 5.967, 7.91], [3.02, 0.403, 5.844], [8.377, 2.955, 17.087], [-0.056, 10.269, 15.008], [6.058, 7.542, 14.318], [9.669, 3.135, 15.998], [10.434, 7.485, 11.839], [1.021, 5.153, 13.979], [0.461, 9.756, 5.411], [4.987, 10.573, 14.688], [0.999, 1.764, 8.674], [3.984, 5.362, 10.831], [2.16, 6.698, 7.501], [1.126, 7.4, 9.678], [7.062, 2.615, 16.184], [4.944, 6.432, 7.038], [1.363, 0.512, 6.02], [7.64, 2.29, 9.494], [7.431, 5.247, 14.329], [7.773, 0.113, 8.265], [3.755, 1.181, 9.746], [8.379, 9.39, 6.095], [0.181, 1.321, 14.445], [7.14, 9.61, 7.152], [4.124, 10.233, 6.901], [3.674, 7.267, 7.673], [6.497, 3.092, 11.834], [10.28, 2.947, 6.501], [1.088, 8.212, 11.032], [9.871, 7.721, 13.334], [2.426, 10.059, 11.824], [9.735, 2.684, 14.419], [8.383, 7.186, 15.934], [0.056, 8.493, 7.558], [9.87, 8.713, 6.105], [6.533, 1.973, 10.668], [2.222, 0.412, 13.139], [1.054, 9.844, 10.897], [6.166, 6.151, 16.474], [9.963, 8.369, 17.987], [0.166, 3.793, 13.599], [9.252, 5.818, 6.554], [8.962, 2.128, 7.039], [5.41, 7.498, 11.52], [3.479, 4.68, 12.202], [9.746, 4.379, 5.91], [3.961, 7.389, 9.268], [6.796, 8.162, 7.815], [7.65, 5.815, 6.96], [4.055, 0.388, 8.395], [0.745, 3.134, 7.817], [3.649, 10.579, 10.933], [4.917, 7.239, 22.923], [0.886, 1.267, 18.02], [4.249, 5.759, 16.83], [2.404, 10.702, 17.26], [4.916, 3.355, 24.396], [6.62, 1.077, 19.997], [3.166, 4.651, 24.026], [10.276, 4.764, 20.635], [1.417, 3.356, 24.399], [6.668, 9.902, 24.024], [10.167, 0.872, 22.638], [6.666, 3.402, 22.442], [6.518, 0.466, 18.049], [4.919, 8.608, 24.394], [4.916, 0.548, 24.448], [4.674, 7.427, 20.867], [3.164, 3.401, 22.441], [3.229, 3.005, 20.277], [3.167, 9.902, 24.024], [8.353, 1.836, 20.791], [6.664, 4.652, 24.026], [10.194, 8.392, 20.132], [4.454, 9.521, 13.531], [8.407, 4.716, 21.067], [3.167, 0.874, 22.634], [7.35, 8.297, 18.27], [8.414, 7.238, 22.924], [10.17, 8.652, 22.438], [4.506, 6.699, 18.505], [6.274, 2.899, 19.014], [10.167, 9.899, 24.025], [1.908, 4.671, 20.366], [3.168, 6.124, 22.637], [3.318, 7.039, 15.561], [2.539, 2.051, 16.198], [1.416, 7.238, 22.922], [8.38, 7.806, 20.874], [4.567, 4.688, 20.547], [9.965, 6.357, 19.478], [8.417, 8.607, 24.395], [8.416, 0.548, 24.453], [6.611, 4.371, 20.367], [1.626, 7.454, 20.71], [9.115, 10.266, 15.876], [10.167, 3.399, 22.444], [10.283, 1.327, 19.698], [8.279, 10.01, 17.662], [6.521, 7.977, 20.086], [1.503, 2.022, 20.808], [4.918, 1.988, 22.923], [3.168, 8.651, 22.439], [1.416, 5.797, 24.449], [4.916, 5.798, 24.451], [8.466, 6.416, 17.872], [1.416, 1.988, 22.926], [8.418, 3.357, 24.399], [4.263, 10.464, 16.137], [4.91, 1.916, 20.875], [8.413, 5.797, 24.452], [6.665, 6.124, 22.636], [3.365, 3.516, 18.318], [6.67, 8.652, 22.438], [1.416, 8.606, 24.393], [6.669, 0.876, 22.636], [1.417, 0.547, 24.451], [3.255, 6.182, 19.97], [10.166, 4.652, 24.028], [-0.12, 3.415, 19.182], [5.568, 9.812, 20.205], [8.986, 10.143, 19.562], [8.418, 1.989, 22.927], [10.164, 6.124, 22.638], [2.298, 5.845, 17.896], [4.745, 1.664, 14.317], [1.222, 3.847, 17.46], [4.571, 5.086, 13.346], [2.426, 8.904, 18.224], [1.126, 7.436, 16.904], [0.968, 10.051, 20.259], [6.755, 9.241, 12.624], [1.231, 9.749, 15.854], [2.552, 2.29, 14.133], [3.492, 0.873, 18.884], [8.358, 2.438, 13.721], [8.234, 4.403, 17.77], [10.372, 9.19, 13.796], [6.578, 10.323, 14.479], [5.064, 2.218, 17.172], [10.407, 5.748, 16.992], [6.913, 6.055, 19.381], [0.164, 6.538, 14.208], [4.051, 7.317, 13.577], [8.296, 7.803, 13.14], [1.843, 4.608, 15.264], [6.431, 3.446, 13.923], [3.164, 9.69, 20.304]]}, "run_times": ["melt and quench of 2 cells with the learned potential PET-MAD, 64 runs (168 atoms): 2,114 to 5,692 s each on 4 vCPUs (AMD EPYC, Intel Xeon).", "r²SCAN relaxation, 128 runs (168 atoms): 595 to 18,327 s each on 16 vCPUs (AMD EPYC, Intel Xeon).", "HSE06 single point, 4 runs (168 atoms): 548 to 1,435 s each on 16 vCPUs (AMD EPYC, Intel Xeon)."]}